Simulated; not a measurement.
{"formula": "BP", "space_group": "F-43m", "property": "the elastic constants, and the bulk, shear and Young's moduli, in a hybrid", "method": {"name": "small strains in a hybrid, starting from the crystal as relaxed in HSEsol", "program": "dft", "run_in": "HSEsol", "as_run": ["The DFT code strained the relaxed crystal in HSEsol. Its stresses are corrected for a coarse k-mesh by runs of r²SCAN."], "in_general": "The crystal is strained slightly along each independent direction, in the hybrid that relaxed it and its own magnetic order. Each cell's atoms are relaxed on a coarse k-mesh, and r²SCAN's change of stress on a fine one corrects for that, except in a magnetic or correlated insulator, or where a strain nearly closes r²SCAN's gap. The moduli are Hill's means at 0 K. The DFT code relaxes the crystal and each strained cell's atoms, and gives the stresses. Our own scripts combine them and fit the constants."}, "notes": ["The DFT code strained the relaxed crystal in HSEsol. Its stresses are corrected for a coarse k-mesh by runs of r²SCAN."], "values": {"bulk_modulus_in_GPa": 179, "shear_modulus_in_GPa": 177, "Young's_modulus_in_GPa": 399}, "structure": {"cell": {"a": 4.507}, "sites": [["B", "4a", 0, 0, 0], ["P", "4c", 0.25, 0.25, 0.25]], "relaxed_in": "HSEsol", "starting_structure": "a measured one from the Crystallography Open Database"}, "notes_on_the_results": {"notes": ["Elastic constants in GPa (atoms relaxed under strains of about 1%): C₁₁ = 371, C₁₂ = 82.7, C₄₄ = 202.", "A polycrystal, by Hill's mean: bulk modulus 179 GPa, shear modulus 177 GPa, Young's modulus 399 GPa, Poisson's ratio 0.13.", "Held at the hybrid's lattice and not its own, and with its atoms relaxed, r²SCAN gives a bulk modulus of 182 GPa and a shear modulus of 179 GPa."]}, "run_times": {"this_calculation": ["r²SCAN relaxation in a fixed cell for the elastic constants, 3 runs (2 atoms, 9×9×9 k-mesh): from 2 s (1 step) to 9 s (3 steps) on 4 vCPUs (AMD EPYC), summing to 19 s.", "HSEsol relaxation in a fixed cell for the elastic constants, 2 runs (2 atoms, 6×6×6 k-mesh, 2 steps): 6 to 10 s each on 16 vCPUs.", "r²SCAN single point for the elastic constants, 4 runs (2 atoms): from 2 s (6×6×6 k-mesh) to 2 s (9×9×9 k-mesh) on 4 vCPUs (AMD EPYC), summing to 8 s.", "Together these used 6.1 vCPU-minutes."]}}